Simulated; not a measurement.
{"material": "amorphous SiO₂/largely crystalline HfO₂ with an oxide layer of 75% B and 25% Tm", "family": "dipole layers between amorphous silica and largely crystalline hafnia", "design": {"dopant": "Tm", "codopant": "B", "share": 75}, "added_cations_1e14_per_cm2": {"B": 5.44, "Tm": 1.81}, "method": "Learned potentials made this structure. NEP89 quenched the two films, and PET-MAD relaxed them, and then, with every mass set to 25 u, melted the middle of the stack at 5000 K, held it at 3200 K for 4.5 ps, cooled it to 1400 K in 9 ps and then to 100 K, and relaxed it. r²SCAN in our DFT code at 500 eV (PAW, Γ point, dipole correction) then relaxed it for up to 12 steps, towards 0.12 eV/Å. Atoms tagged 0 stayed where the potentials put them, and those tagged 2 moved as one body. The undoped stacks' and crystalline oxides' values were calculated beforehand in our DFT code, with the same PAW files. A threshold shift is the vacuum step of a blank, which is the same stack with a layer of HfO₂, less this stack's. The learned potential is poor for open 4f shells, so it melted Lu in place of Tm, and only the DFT relaxation tells the two apart. There Tm is trivalent, with its 4f electrons held in the core, so their levels are left out of the gap.", "check_against_measurements": "This method missed its check: for six elements, differences between mean shifts were 0.32 V off, where 0.25 was allowed and predicting no change gives 0.44. That supports a large change's direction, and not its size. The other quantities are unchecked. No measured shift was compared for B. No measured shift was compared for Tm.", "limits": "There is no silicon channel, gate metal or fixed charge, and the layer was put at the interface by hand. The potentials have no explicit long-range electrostatics. PET-MAD's energies favour large dipoles more than r²SCAN's do, so it probably exaggerates differences between layers. The slab's free faces can set its gap. The melt's height is fixed by an assumed volume for each oxide, which the added thickness mostly repeats.", "note": "This is one small glass. Its step scatters from glass to glass by 0.6 to 1.2 V, depending on the layer, so only the mean of many is a prediction. A state's shares are as our DFT code divides it among the atoms, and another division would give other shares.", "caution": "Some of these results are doubtful; see the notes after them.", "zero_of_the_shifts": "The blank only adds HfO₂ to HfO₂, which should shift nothing, yet its vacuum step lies 0.26 ± 0.05 V from that of the stack with no layer, for an unknown cause. So the zero of these shifts is unsure by about that much, and those from the blank were mostly more negative than the measured ones. This layer's mean shift is negative from the blank and positive from the stack with no layer, so the calculation doesn't show which way it moves a threshold.", "threshold_shift_of_all_cells_V": {"mean": -0.228, "standard_error": 0.086, "cells": 127, "mean_from_the_stack_with_no_layer": 0.036}, "r2SCAN": {"vacuum_step_hafnia_less_silica_eV": -3.195, "slab_gap_eV": 2.698, "highest_filled_state_shares": {"O": 0.95, "Si": 0.04, "Hf": 0.0, "Tm": 0.01, "B": 0.0}, "lowest_empty_state_shares": {"O": 0.4, "Si": 0.0, "Hf": 0.6, "Tm": 0.0, "B": 0.0}, "threshold_shift_V": 1.856, "largest_force_left_eV_per_angstrom": 0.091, "dopants": {"B": {"effective_coordination_number": 2.78, "oxygen_bond_angstrom": 1.353, "share_of_its_oxygens_on_Si": 0.41, "share_of_its_oxygens_on_Hf": 0.71}, "Tm": {"effective_coordination_number": 5.01, "oxygen_bond_angstrom": 2.218, "share_of_its_oxygens_on_Si": 0.7, "share_of_its_oxygens_on_Hf": 0.4}}, "Si_O_Si_bridges": 39, "oxygens_on_one_Si": 18, "O_O_bonds": 0}, "structure_from_the_learned_potentials": {"cell_angstrom": [10.5, 10.5, 29.0], "elements": "O Si O O O O Si O O O Si O O O Si O O Si O Si O Si O O O Si O Si Si O Si Si O O O O Si O O O O O Si O O O O O Si Si Si Si O O O O O O O O Si O O Si Si Si O O Si O Si O Hf O O O Hf Hf Hf O O O Hf Hf O O O Hf Hf O O Hf O O O O Hf O O Hf Hf Hf O O O O O O Hf O Hf O O O O O Hf O Hf Hf O Hf O Hf O O O O O O Hf O Hf O O O O O Hf Hf O O O O O O Tm O O B O B B O O O O O O B O Tm B B", "tags": "10101111011001011011101010001011110111000010000100101010010000010110110022222221112212211212111112211222112221112121212121212121221122121211121111111111111111111111", "positions_angstrom": [[4.971, 2.864, 16.266], [9.276, 6.598, 8.924], [10.471, 10.153, 11.624], [2.996, 5.014, 5.207], [4.972, 1.155, 10.164], [8.077, 8.35, 12.59], [8.538, 5.355, 11.545], [0.137, 8.19, 13.576], [1.563, 6.036, 6.938], [8.544, 6.438, 10.344], [10.39, 1.075, 12.296], [9.256, 2.443, 7.492], [2.486, 1.594, 8.931], [5.775, 9.563, 12.913], [8.118, 1.306, 7.38], [7.334, 1.755, 11.233], [2.206, 7.174, 11.751], [5.619, 5.34, 8.478], [2.788, 0.19, 11.362], [3.414, 0.6, 9.972], [8.826, 1.533, 13.037], [3.418, 9.474, 7.461], [4.568, 0.339, 14.807], [8.483, 7.932, 8.406], [2.158, 0.083, 16.28], [4.455, 5.193, 5.91], [5.246, 6.572, 5.548], [1.819, 4.564, 6.274], [3.534, 3.419, 16.676], [4.248, 5.209, 7.568], [3.492, 9.862, 15.546], [0.509, 3.659, 10.514], [1.905, 5.517, 13.799], [9.498, 4.204, 10.933], [0.328, 7.123, 8.87], [6.964, 5.056, 11.949], [9.178, 7.509, 13.456], [1.679, 4.585, 11.225], [0.644, 3.569, 8.779], [4.739, 2.2, 7.624], [10.146, 8.079, 6.496], [4.772, 8.794, 6.885], [6.671, 8.731, 11.845], [6.522, 4.073, 7.959], [7.016, 1.912, 6.346], [3.622, 9.763, 9.064], [6.17, 6.789, 8.006], [6.839, 9.742, 10.567], [5.922, 2.996, 6.868], [5.887, 7.631, 6.632], [6.553, 0.816, 10.148], [8.675, 8.676, 6.98], [0.48, 0.98, 13.819], [8.685, 10.321, 7.029], [0.457, 2.228, 11.289], [0.257, 4.085, 6.171], [2.465, 3.141, 6.796], [5.834, 7.386, 11.511], [2.119, 8.528, 7.314], [7.323, 1.287, 8.795], [10.026, 3.853, 7.625], [3.101, 0.407, 6.728], [5.366, 3.873, 5.608], [5.534, 5.79, 11.512], [0.922, 7.451, 7.377], [6.013, 0.139, 14.082], [4.141, 5.414, 12.288], [9.201, 5.213, 8.025], [2.471, 5.682, 12.223], [5.278, 5.269, 10.011], [3.167, 1.871, 7.476], [7.318, 8.254, 6.142], [9.695, 2.435, 22.263], [8.34, 9.438, 23.724], [3.089, 5.934, 23.734], [8.34, 5.934, 23.725], [9.708, 5.933, 22.257], [7.038, 4.182, 23.363], [9.707, 9.436, 22.255], [9.473, 5.982, 20.014], [0.458, 1.784, 16.336], [7.167, 10.481, 17.748], [1.793, 7.684, 23.364], [7.045, 7.685, 23.355], [6.956, 5.936, 19.818], [8.281, 0.698, 21.774], [5.89, 2.437, 23.792], [9.444, 1.04, 15.225], [8.103, 7.576, 19.59], [3.031, 4.177, 21.783], [8.845, 7.396, 15.066], [1.785, 0.686, 23.371], [6.692, 7.724, 17.868], [3.977, 9.589, 20.044], [1.684, 5.965, 19.566], [4.346, 9.164, 16.713], [5.38, 9.367, 18.434], [0.637, 2.435, 23.793], [5.56, 4.182, 21.979], [6.502, 2.187, 17.358], [2.859, 4.283, 19.783], [4.455, 5.935, 22.261], [0.312, 4.182, 21.98], [5.9, 5.94, 23.783], [2.632, 2.148, 17.276], [9.607, 2.613, 20.156], [3.044, 7.687, 21.779], [5.559, 0.689, 21.979], [4.443, 2.436, 22.27], [1.408, 2.775, 19.493], [3.14, 0.942, 19.508], [2.614, 4.17, 15.6], [5.901, 9.433, 23.785], [6.964, 9.305, 19.967], [5.57, 7.686, 21.967], [8.052, 2.151, 16.196], [7.038, 0.688, 23.362], [7.258, 2.228, 19.344], [4.455, 9.436, 22.263], [7.884, 8.659, 16.25], [3.081, 2.438, 23.752], [2.528, 7.94, 19.548], [8.282, 4.176, 21.775], [8.139, 4.194, 19.576], [0.648, 5.938, 23.788], [1.486, 9.92, 19.525], [3.089, 9.438, 23.735], [4.007, 2.566, 20.181], [0.311, 0.689, 21.98], [3.03, 0.698, 21.784], [5.424, 5.854, 18.416], [4.219, 7.549, 18.667], [1.787, 4.182, 23.37], [8.332, 2.437, 23.743], [9.202, 7.418, 17.823], [0.322, 7.685, 21.97], [4.363, 5.583, 20.166], [8.295, 7.687, 21.77], [8.13, 0.445, 19.56], [0.246, 6.15, 18.069], [9.684, 9.237, 20.101], [0.647, 9.432, 23.786], [3.773, 4.421, 17.973], [4.998, 5.998, 16.325], [6.771, 4.23, 18.013], [7.296, 10.206, 15.024], [1.747, 9.126, 12.324], [6.253, 7.791, 15.104], [9.666, 9.723, 16.051], [0.092, 3.085, 19.306], [9.973, 0.492, 18.678], [5.573, 6.916, 15.686], [7.525, 1.642, 12.554], [1.373, 7.832, 17.885], [9.244, 6.003, 12.849], [4.777, 0.837, 18.366], [6.484, 1.558, 13.441], [1.024, 5.942, 16.043], [2.635, 8.889, 14.559], [0.117, 10.046, 19.373], [10.08, 4.067, 18.446], [0.79, 8.305, 15.607], [1.839, 5.216, 15.127], [1.686, 1.359, 16.571]]}, "structure_after_r2SCAN": {"cell_angstrom": [10.5, 10.5, 29.0], "elements": "O Si O O O O Si O O O Si O O O Si O O Si O Si O Si O O O Si O Si Si O Si Si O O O O Si O O O O O Si O O O O O Si Si Si Si O O O O O O O O Si O O Si Si Si O O Si O Si O Hf O O O Hf Hf Hf O O O Hf Hf O O O Hf Hf O O Hf O O O O Hf O O Hf Hf Hf O O O O O O Hf O Hf O O O O O Hf O Hf Hf O Hf O Hf O O O O O O Hf O Hf O O O O O Hf Hf O O O O O O Tm O O B O B B O O O O O O B O Tm B B", "tags": "10101111011001011011101010001011110111000010000100101010010000010110110022222221112212211212111112211222112221112121212121212121221122121211121111111111111111111111", "positions_angstrom": [[5.064, 2.979, 15.917], [9.276, 6.598, 8.924], [10.455, 10.177, 11.4], [2.996, 5.014, 5.207], [5.006, 1.149, 10.162], [8.128, 8.392, 12.476], [8.548, 5.306, 11.502], [0.213, 8.172, 13.308], [1.563, 6.036, 6.938], [8.537, 6.418, 10.336], [10.463, 1.062, 12.143], [9.256, 2.443, 7.492], [2.486, 1.594, 8.931], [5.819, 9.653, 12.736], [8.118, 1.306, 7.38], [7.436, 1.641, 11.162], [2.397, 7.176, 11.538], [5.619, 5.34, 8.478], [2.817, 0.286, 11.351], [3.446, 0.628, 9.946], [8.934, 1.605, 12.942], [3.418, 9.474, 7.461], [4.514, 0.508, 14.5], [8.483, 7.932, 8.406], [2.21, 0.158, 16.035], [4.455, 5.193, 5.91], [5.246, 6.572, 5.548], [1.819, 4.564, 6.274], [3.633, 3.509, 16.358], [4.248, 5.209, 7.568], [3.525, 9.956, 15.241], [0.553, 3.671, 10.465], [1.883, 5.628, 13.612], [9.533, 4.172, 10.917], [0.328, 7.123, 8.87], [6.988, 4.978, 11.912], [9.241, 7.523, 13.281], [1.732, 4.605, 11.127], [0.644, 3.569, 8.779], [4.739, 2.2, 7.624], [10.146, 8.079, 6.496], [4.772, 8.794, 6.885], [6.704, 8.72, 11.738], [6.522, 4.073, 7.959], [7.016, 1.912, 6.346], [3.622, 9.763, 9.064], [6.17, 6.789, 8.006], [6.84, 9.663, 10.419], [5.922, 2.996, 6.868], [5.887, 7.631, 6.632], [6.567, 0.759, 10.1], [8.675, 8.676, 6.98], [0.583, 0.873, 13.647], [8.685, 10.321, 7.029], [0.564, 2.255, 11.242], [0.257, 4.085, 6.171], [2.465, 3.141, 6.796], [5.882, 7.342, 11.534], [2.119, 8.528, 7.314], [7.323, 1.287, 8.795], [10.026, 3.853, 7.625], [3.101, 0.407, 6.728], [5.366, 3.873, 5.608], [5.571, 5.748, 11.502], [0.922, 7.451, 7.377], [5.998, 0.264, 13.876], [4.191, 5.371, 12.294], [9.201, 5.213, 8.025], [2.552, 5.696, 12.075], [5.275, 5.259, 10.008], [3.167, 1.871, 7.476], [7.318, 8.254, 6.142], [9.746, 2.566, 21.914], [8.392, 9.57, 23.374], [3.141, 6.066, 23.384], [8.391, 6.066, 23.376], [9.759, 6.065, 21.907], [7.09, 4.314, 23.013], [9.759, 9.568, 21.905], [9.527, 6.105, 19.702], [0.604, 1.964, 16.07], [7.255, 10.6, 17.466], [1.844, 7.816, 23.014], [7.096, 7.817, 23.005], [7.004, 6.056, 19.486], [8.333, 0.83, 21.424], [5.942, 2.568, 23.442], [9.58, 1.178, 15.03], [8.139, 7.704, 19.272], [3.083, 4.309, 21.433], [9.004, 7.496, 14.911], [1.837, 0.818, 23.021], [6.736, 7.829, 17.557], [4.033, 9.711, 19.701], [1.742, 6.094, 19.24], [4.463, 9.287, 16.366], [5.448, 9.482, 18.111], [0.689, 2.566, 23.443], [5.612, 4.314, 21.629], [6.578, 2.311, 17.033], [2.912, 4.413, 19.434], [4.507, 6.067, 21.911], [0.363, 4.314, 21.631], [5.951, 6.072, 23.434], [2.784, 2.208, 17.003], [9.659, 2.735, 19.808], [3.096, 7.819, 21.43], [5.611, 0.82, 21.629], [4.495, 2.568, 21.92], [1.446, 2.948, 19.112], [3.221, 1.071, 19.128], [2.648, 4.218, 15.327], [5.952, 9.565, 23.435], [7.026, 9.431, 19.659], [5.622, 7.818, 21.617], [8.17, 2.3, 15.968], [7.09, 0.819, 23.013], [7.303, 2.362, 19.033], [4.506, 9.568, 21.913], [7.924, 8.764, 15.97], [3.133, 2.569, 23.402], [2.588, 8.066, 19.208], [8.334, 4.308, 21.425], [8.176, 4.314, 19.229], [0.7, 6.07, 23.438], [1.557, 10.063, 19.184], [3.14, 9.57, 23.385], [4.052, 2.69, 19.837], [0.363, 0.821, 21.63], [3.082, 0.83, 21.435], [5.48, 5.978, 18.074], [4.264, 7.673, 18.32], [1.838, 4.314, 23.02], [8.383, 2.568, 23.393], [9.256, 7.581, 17.556], [0.374, 7.817, 21.621], [4.408, 5.723, 19.826], [8.346, 7.819, 21.42], [8.204, 0.579, 19.212], [0.278, 6.282, 17.779], [9.756, 9.395, 19.762], [0.699, 9.564, 23.437], [3.868, 4.513, 17.652], [5.027, 6.093, 15.996], [6.819, 4.354, 17.679], [7.204, 10.291, 14.876], [1.762, 9.115, 12.049], [6.415, 7.767, 14.757], [9.69, 9.855, 15.788], [0.124, 3.223, 18.94], [10.053, 0.638, 18.323], [5.669, 6.938, 15.315], [7.62, 1.683, 12.472], [1.407, 7.971, 17.584], [9.236, 5.98, 12.803], [4.888, 0.953, 18.05], [6.566, 1.687, 13.344], [1.075, 5.983, 15.855], [2.673, 8.956, 14.296], [0.192, 10.194, 19.022], [10.085, 4.198, 18.096], [0.812, 8.438, 15.342], [1.862, 5.28, 14.912], [1.801, 1.459, 16.296]]}, "notes_on_the_results": {"known_limit": "Where our DFT code holds a lanthanide's 4f shell in the core, it uses pslibrary's PAW files with an added f projector. That projector was set by agreement with VASP, so a repeat in VASP isn't wholly independent. "}, "run_times": ["melt and quench of 2 cells with the learned potential PET-MAD, 64 runs (164 atoms): 2,099 to 4,952 s each on 4 vCPUs (AMD EPYC, Intel Xeon).", "r²SCAN relaxation in our DFT code, 128 runs (164 atoms): 104 to 811 s each on 16 vCPUs (AMD EPYC, Intel Xeon).", "HSE06 single point in our DFT code, 4 runs (164 atoms): 453 to 1,046 s each on 16 vCPUs (AMD EPYC, Intel Xeon)."]}